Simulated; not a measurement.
{"formula": "Y3InO6", "space_group": "R-3", "property": "Seebeck coefficient against doping and temperature", "of": {"carriers": "electrons"}, "method": {"name": "Boltzmann equation at a constant relaxation time, on r²SCAN's bands with spin–orbit coupling", "program": "The DFT code and BoltzTraP2 26.3.1"}, "notes": ["BoltzTraP2 interpolated the bands from 140 k-points that symmetry leaves distinct, and misses further points near the edges by about 1 meV.", "Each mass is that of one parabolic band with as many electrons and the same conductivity or Seebeck coefficient.", "The values without an axis are for grains of all orientations side by side.", "While one sign of carrier conducts, the coefficient depends on how the relaxation time changes with energy, and not on its length. The second set of values has scattering in proportion to the density of states, which in doped crystals missed measurements by more, nearly always falling short, and sometimes had the wrong sign.", "The highest power factor is sought among the dopings of 10¹⁷ to 10²¹ per cm³ that give the coefficient the carriers' own sign, and leave the Fermi level within 0.5 eV of the gap.", "Doping only moves the Fermi level in the static crystal's bands, which is crude at 10²¹ per cm³. Phonon drag and polarons are left out, and whether the crystal can be so doped or so heated isn't calculated.", "The remaining notes are on the crystal's structure and ground state.", "The gap in r²SCAN is typically 20 to 30% too narrow, by our tests."], "caution": "Some of these results are doubtful; see the notes after them.", "structure": {"cell": {"a": 9.52, "c": 11.063}, "sites": [["Y", "18f", 0.0407, 0.2665, 0.2065], ["In", "3a", 0, 0, 0], ["In", "3b", 0, 0, 0.5], ["O", "18f", 0.0267, 0.2136, 0.4028], ["O", "18f", 0.028, 0.1872, 0.8752]], "relaxed_in": "r²SCAN", "starting_structure": "a calculated one from the Alexandria database"}, "values": {"net_doping_per_cm3": [1e+18, 1e+19, 1e+20, 1e+21], "seebeck_coefficient_microvolt_per_K": {"300 K": [-396, -206, -65, null], "600 K": [-487, -292, -120, null], "900 K": [-541, -344, -161, null]}, "seebeck_coefficient_with_scattering_by_density_of_states_microvolt_per_K": {"300 K": [-346, -162, -40, null], "600 K": [-436, -242, -80, null], "900 K": [-487, -291, -114, null]}, "seebeck_coefficient_by_axis_microvolt_per_K": {"a": {"300 K": [-396, -206, -65, null], "600 K": [-487, -291, -119, null], "900 K": [-540, -344, -161, null]}, "c": {"300 K": [-396, -206, -66, null], "600 K": [-487, -292, -120, null], "900 K": [-541, -345, -162, null]}}, "conductivity_over_relaxation_time_1e18_per_ohm_m_s": {"300 K": [0.059, 0.58, 5.5, null], "600 K": [0.056, 0.56, 5.3, null], "900 K": [0.054, 0.53, 5.1, null]}, "conductivity_over_relaxation_time_by_axis_1e18_per_ohm_m_s": {"a": {"300 K": [0.061, 0.61, 5.7, null], "600 K": [0.059, 0.59, 5.6, null], "900 K": [0.056, 0.56, 5.3, null]}, "c": {"300 K": [0.053, 0.53, 5.0, null], "600 K": [0.051, 0.51, 4.8, null], "900 K": [0.049, 0.49, 4.7, null]}}, "fermi_level_above_the_conduction_band_bottom_eV": {"300 K": [-0.05, 0.02, 0.16, null], "600 K": [-0.16, -0.04, 0.14, null], "900 K": [-0.29, -0.11, 0.12, null]}, "conductivity_mass_in_electron_masses": {"300 K": [0.48, 0.48, 0.52, null], "600 K": [0.5, 0.5, 0.53, null], "900 K": [0.52, 0.53, 0.55, null]}, "seebeck_mass_in_electron_masses": {"300 K": [0.47, 0.47, 0.48, null], "600 K": [0.47, 0.48, 0.48, null], "900 K": [0.48, 0.48, 0.49, null]}, "highest_power_factor_over_relaxation_time_1e10_W_per_m_K2_s": {"300 K": 2.8, "600 K": 7.7, "900 K": 13}, "doping_at_that_power_factor_per_cm3": {"300 K": 3e+19, "600 K": 8e+19, "900 K": 1e+20}, "seebeck_coefficient_at_that_power_factor_microvolt_per_K": {"300 K": -130, "600 K": -136, "900 K": -140}, "gap_of_these_bands_eV": 4.22}, "ground_state": {"method": "r²SCAN", "program": "dft", "energy_above_hull_meV_per_atom": 9, "magnetic_order": "none"}, "notes_on_the_results": {"notes": ["The bands have a gap of 4.22 eV, against a gap of 4.23 eV without spin–orbit coupling.", "Within 0.3 eV of their bottom, the conduction bands have minima at Γ (one valley).", "A null Seebeck coefficient at one doping is where the Fermi level would lie over 0.5 eV beyond the gap, which wasn't calculated.", "The remaining notes are on the crystal's structure and ground state.", "Learned potentials relaxed some other structures of this formula and put them higher, and DFT didn't calculate them, so one may still be lower."], "on_the_method": {"known_error": "In our only tests with gaps over 1 eV in r²SCAN, on three oxides and TiCoSb, whose gaps reach 2.2 eV, it fell short of all 14 measured coefficients, typically by a third."}}, "run_times": {"this_property": ["r²SCAN+SOC single point with band energies, 3 runs (20 atoms, 32 k-points): from 17 s (bands at 26 k-points) to 56 s (bands at 126 k-points) on 16 vCPUs (AMD EPYC), summing to 93 s.", "BoltzTraP2, band interpolation and Boltzmann transport (20 atoms, 17 bands, 140 irreducible k-points): 6 s on 4 vCPUs (Intel Xeon).", "BoltzTraP2, band interpolation and search for valleys (20 atoms, 17 bands, 140 irreducible k-points): 2 s on 4 vCPUs (Intel Xeon).", "Together these used 25 vCPU-minutes."]}}